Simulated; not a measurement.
{"formula": "Ag6TeF12", "space_group": "R-3", "property": "electric field gradients and quadrupole couplings", "method": {"name": "r²SCAN", "program": "dft", "known_error": "In our tests on 74 crystals, none a known magnet or with a U, 83 quadrupole couplings lay typically 10% from the measured ones, but small ones can be far off, and in four salts with nearly degenerate d orbitals Fe's Mössbauer splittings were mostly 1.6 to 3 times too large."}, "notes": ["The gradients are for atoms at rest. Vzz is the tensor's principal value of largest size. A site's number counts its element's sites in the structure's order.", "Spin–orbit coupling is left out, which can move the gradients at and beside Te. In our tests it moved some heavy elements' by next to nothing, and Bi's in Bi₂Se₃ by over half.", "The gradients are those of the magnetic state, whose order, uneven filling of the orbitals or slight distortion can give a site a gradient or an asymmetry that the structure's symmetry forbids. Where it makes a site's atoms differ, the largest is given.", "The remaining notes are on the crystal's structure and ground state.", "Without a U, r²SCAN can turn an insulating oxide or halide with moments into a metal.", "r²SCAN can give a metal moments that are too large, or that the real one lacks, and can choose the wrong order."], "caution": "Some of these results are doubtful; see the notes after them.", "values": {"sites": {"Ag": {"Vzz_1e21_V_per_m2": 2.14, "asymmetry": 0.87, "Vzz_axis": "at 51° to its shortest bond (to F)"}, "Te": {"Vzz_1e21_V_per_m2": 1.17, "asymmetry": 0.0}, "F1": {"Vzz_1e21_V_per_m2": 5.81, "asymmetry": 0.6}, "F2": {"Vzz_1e21_V_per_m2": 10.5, "asymmetry": 0.13}}}, "structure": {"cell": {"a": 10.251, "c": 9.715}, "sites": [["Ag", "18f", 0.036, 0.246, 0.643], ["Te", "3a", 0, 0, 0], ["F", "18f", 0.0154, 0.231, 0.399], ["F", "18f", 0.0511, 0.185, 0.8796]], "relaxed_in": "r²SCAN", "starting_structure": "a calculated one from the Alexandria database"}, "ground_state": {"method": "r²SCAN", "program": "dft", "energy_above_hull_meV_per_atom": 73, "magnetic_order": "ferromagnetic"}, "notes_on_the_results": {"notes": ["By Löwdin's projections, Ag's d orbitals hold 9.75 electrons, and dxy + dx²−y² − (dxz + dyz)/2 − dz² is +0.01, with z along the axis of Vzz. These counts move charge from anions to cations, so they compare only between sites with like neighbours, and to about 0.03 electron. A positive imbalance makes Vzz more positive, but uneven p orbitals, which aren't counted, often outweigh it.", "At Te, F1 and F2, a coarser mesh of k-points may change the gradient by up to a quarter, or by 0.04 × 10²¹ V/m² where it is small.", "Where the asymmetry is near 1, Vzz's sign and axis say little.", "The remaining notes are on the crystal's structure and ground state.", "The ground state's Fermi level lies about 0.3 eV below a gap of about 2.2 eV, with 2 holes between them for every 19 atoms."]}, "run_times": {"this_property": ["r²SCAN single point with electric field gradients, 2 runs (19 atoms, spin-polarised): 20 s (320 k-points) and 79 s (800 k-points) on 16 vCPUs (AMD EPYC).", "r²SCAN single point (19 atoms, 324 k-points, spin-polarised): 57 s on 16 vCPUs (AMD EPYC).", "Together these used 42 vCPU-minutes."]}}